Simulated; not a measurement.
{"formula": "CdAl4P4Se", "space_group": "R3m", "property": "vacancy", "of": {"defect": "Al vacancy", "site": ["Al", "3a", 0, 0, 0.5909], "ends_as": "Se on Al's site beside a vacancy of Se", "charge": 0}, "method": {"name": "r²SCAN supercell, relaxed in a fixed cell", "program": "dft", "known_error": "In 25 pure metals the vacancy's energy was 0.3 eV from the measured one on average and up to 1.1 eV off, and five vacancies other than O's in compounds with a gap were 0.2 to 1.1 eV too low; no alloy or metallic compound was checked, and of magnetic compounds only two oxides, whose O vacancies were 0.3 and 0.9 eV too high."}, "notes": ["It is in a supercell of 70 atoms that repeats every 10.4 Å.", "In the compound the chemical potential of Al is at most its element's, and wherever it is lower, the vacancy costs less by as much.", "Only the neutral defect was calculated, though in a crystal with a gap a charged one may cost less.", "An element's sites are numbered in the order in which the structure lists them.", "The remaining notes are on the crystal's structure and ground state.", "The gap in r²SCAN is typically 20 to 30% too narrow, by our tests."], "structure": {"cell": {"a": 3.923, "c": 49.153}, "sites": [["Cd", "3a", 0, 0, 0], ["Al", "3a", 0, 0, 0.1938], ["Al", "3a", 0, 0, 0.3992], ["Al", "3a", 0, 0, 0.5909], ["Al", "3a", 0, 0, 0.7965], ["P", "3a", 0, 0, 0.0507], ["P", "3a", 0, 0, 0.2423], ["P", "3a", 0, 0, 0.4477], ["P", "3a", 0, 0, 0.845], ["Se", "3a", 0, 0, 0.6396]], "relaxed_in": "r²SCAN", "starting_structure": "a calculated one, made by putting other elements into a structure from the Materials Project or the Crystallography Open Database and relaxing it with the learned potential PET-OMat"}, "values": {"formation_energy_with_its_atom_put_in_its_element_eV": 4.28, "the_same_with_no_atom_moved_eV": 5.45, "element_as": "fcc Al (space group Fm-3m)", "change_of_net_moment_muB": 1.0}, "ground_state": {"method": "r²SCAN", "program": "dft", "energy_above_hull_meV_per_atom": 32, "magnetic_order": "none"}, "notes_on_the_results": {"notes": ["Of the sites that DFT relaxed, the cheapest is Al3.", "Relaxing moves the nearest atoms: 3 P by 0.12 Å outwards; 1 Se by 2.25 Å inwards. One Se atom moves into the empty site and leaves its own, so the defect is an antisite beside a vacancy of Se. The distances that shorten by 0.4 Å or more, to under 3.6 Å, are 3 Cd–Cd from 3.92 to 2.87 Å and 3 P–Se from 3.87 to 2.47 Å.", "The crystal's gap in r²SCAN is 1.87 eV, and the vacancy leaves 1.0 electrons in it, about 0.4 eV above the valence band, and 1.0 empty states in it, about 0.9 eV above the valence band. Further filled levels lie up to about 0.2 eV above the valence band.", "A learned potential (PET-OMat) gave DFT its first guesses, and found no other low minimum by pushing the atoms around this vacancy. 12 further starting structures for DFT, on three of the sites, had a new bond between two of the vacancy's anions, or one anion moved into the empty site. One of the first kind gave the lowest form. Such a starting structure might lower another site too. Also relaxed: Al3 from its first guess, 0.86 eV higher (its largest move is Se's 0.52 Å and its shortest new contact is Cd–Cd at 3.45 Å); Al1 from its first guess, 1.13 eV higher (its largest move is P's 0.14 Å); Al4 from its first guess, 1.15 eV higher (its largest move is P's 0.14 Å); Al2, 1.22 eV higher; Al1 from a pushed guess, whose vacancy moves to a neighbouring Al3 site, 1.43 eV higher; Al4 from a starting structure with an anion in the empty site, 1.74 eV higher; Al1 from a starting structure with an anion in the empty site, 1.86 eV higher; Al3 from a starting structure with an anion in the empty site, 2.01 eV higher; Al1 from a starting structure with an anion in the empty site, 2.09 eV higher; Al4 from a starting structure with an anion in the empty site, 2.10 eV higher."]}, "run_times": {"this_property": ["The learned potential PET-OMat, relaxations of a supercell with a vacancy (69 atoms, 4 defect positions): 33 s on 16 vCPUs (Intel Xeon).", "r²SCAN relaxation in a fixed cell, 17 runs (69 atoms, 4 k-points): from 13 s (5 steps) to 1.9 min (spin-polarised, 9 steps) on 16 vCPUs, summing to 13 min.", "r²SCAN relaxation in a fixed cell, 13 runs (69 atoms, 4 k-points): from 79 s (8 steps) to 7.6 min (9 steps) on 4 vCPUs, summing to 43 min.", "r²SCAN relaxation in a fixed cell, 8 runs (4 k-points): from 5 s (70 atoms, 7 steps) to 6 s (69 atoms, spin-polarised, 5 steps) on one H100 GPU, summing to 43 s.", "r²SCAN single point, 26 runs (69 atoms, 4 k-points, spin-polarised): 12 to 52 s each on 16 vCPUs, summing to 11 min.", "r²SCAN single point, 34 runs: from 9 s (10 atoms, 28 k-points) to 3.0 min (69 atoms, 4 k-points, spin-polarised) on 4 vCPUs, summing to 51 min.", "r²SCAN single point, 4 runs (69 atoms, spin-polarised): from 4 s (4 k-points) to 6 s (18 k-points) on one H100 GPU, summing to 18 s.", "Together these used 13 vCPU-hours and 61 s of an H100.", "Its runs, timed or not, include those on the perfect crystal, but not any shared ones behind its element's energy."]}}